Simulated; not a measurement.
{"property": "capture of carriers at a defect's level", "host": "tetragonal SrTiO₃", "formula": "SrTiO3", "space_group": "I4/mcm", "defect": "Mo on a site of Ti", "symbol": "Mo_Ti", "level": "(+1/0)", "series": ["Capture at the levels of Mo_Ti in tetragonal SrTiO₃", "Capture at the (+1/0) level of Mo_Ti in tetragonal SrTiO₃, alone and with a neighbouring defect", "Capture at the (+1/0) level of defects on a site of Ti in tetragonal SrTiO₃", "Capture at the (+1/0) level of Mo on a cation's site, in several hosts"], "method": "Every value is calculated by DFT, and not measured, in our plane-wave PAW DFT code. Each is under its method's name: the screened hybrid HSE06; DD-r²SCAN, which is r²SCAN with a share of 1/ε∞ = 0.177 of unscreened exact exchange; the middle-range hybrid HISS; or plain r²SCAN, whose gap is too narrow. The cell has 130 sites, on r²SCAN's lattice, with one mean-value k-point and smooth cutoffs centred on 510 eV (HSE06 and HISS) and 540 eV (DD-r²SCAN and r²SCAN). Each charge's start came from a search of many sites, shapes and spins in r²SCAN and HSE06. HSE06 relaxed those starts. To find two states that a downhill path joins, one charge's structure is then given the other charge and relaxed. Each method relaxed both states at those spins, and followed each along the line through the minima, with closed shells kept unpolarised. Lower electronic states were searched for at both minima's structures, and not at the other points. The points take a looser SCF tolerance than the default, which moved a test's energy by under 0.2 meV. Where the carrier leaves its orbital on the defect, the difference of the two curves is extended as a straight line. Levels have Kumagai and Oba's correction (Phys. Rev. B 89, 195205), and count from that method's own band edges. The ions beyond the cell are added, as a second vibration that a point charge displaces, to the relaxation energies, Huang–Rhys factors, light, barriers and cross-sections. Cross-sections follow Alkauskas, Yan and Van de Walle (Phys. Rev. B 90, 075202), on each method's anharmonic curves. All take HSE06's electron–phonon coupling with the bands within 26 meV of the edge, uncorrected for the cell's charge, and a point charge's Sommerfeld factor at HSE06's harmonic mean mass. That analysis is by our own code. There is no spin–orbit coupling, dispersion term, vibrational entropy or narrowing of the gap by vibrations.", "lab_check": {"result": "This kind missed most of the marks that were set before it was compared with measurements. Only its levels passed. The figures are HSE06's, mostly for Si, Ge and GaN, and no gate oxide or silicon nitride was checked.", "levels": "Passed in HSE06 and DD-r²SCAN, and missed in the other two. 55 of 57 were found, and missed by 0.13 eV on average (10% of the gap), and by up to 0.67. DD-r²SCAN's missed by 0.13, HISS's by 0.18 and r²SCAN's by 0.28. Differences within a host missed by 0.14 eV, which is 90% of their mean size, though those over 0.2 eV had the right sign in 93% of pairs. The only three in oxides (Ga₂O₃ and ZnO) were all about 0.4 eV too shallow (34 to 71% of their depth). HSE06's gaps of GaN and AlN are 8% too narrow, and the other hybrids' 5 to 16% too wide. Oxides' gaps may be further off.", "relaxation_energies": "Missed. 20 were too large by 0.17 eV on average (53% of the measured mean), as an offset and not a factor, and the other hybrids' were larger still. In GaN about 0.07 eV of that comes from how the measured ones are defined. Changes within a host were good to 28%, and those over 0.1 eV had the right sign in 96% of pairs. Ten phonon energies were 37% too low, largely as they leave out the ions beyond the cell.", "light": "Missed. All 16 energies were too low, by 0.45 eV on average (17%; DD-r²SCAN's missed by 12% and HISS's by 11%) and by up to 1.3 in ZnO, though changes over 0.2 eV within a host all had the right sign. Ten widths in GaN were within 11% on average, but their order was unreliable.", "cross_sections": "Missed badly. 30 of 44 got a value. The 16 that release under three times their relaxation energy were off by a median factor of 10, and by up to 10⁵. The other 14 were off by a median factor of about 6,000, and by up to 10¹⁰ or more, nearly all too low, as were all 7 at attractive centres.", "barriers": "Missed. The cross-sections' own had a value for only 11, which missed by 0.02 eV on average, or as much as their size. Of the 16 classical barriers on the curves, 8 were under 0.1 eV, and the rest were 0.12 to 2.3 eV. So a high barrier or a small cross-section here doesn't show that the real capture is slow."}, "known_error": "A random sample, of 69 levels of 25 defects, was repeated in HSE06 in a cell about twice as large, at one k-point. In gaps over 2 eV the levels moved by 0.3% of the gap on average, the relaxation energies by 1.5% of their mean and the barriers by 5% of theirs. In narrower gaps those were 1.3%, 7% and 27%, the last mostly in a few cases. Cross-sections typically moved under twofold, but at worst by over 10⁵ (in Ge). By the later, fuller set of those repeats, about one in nine distances between the minima, and one in seven Huang–Rhys factors, moved by 10% or more. Searching 26 crossings in all coordinates changed their barriers by about 20% of their mean, and lowered 5 by over 0.1 eV. In a small cell, VASP's HSE06 repeated 172 sums of the two relaxation energies to 0.3% of their mean in the wider gaps, and to 0.5% in the narrower. In one more it ended in another electronic state, and was 55% higher. A barrier that rests on an extended curve is rough. Searching 47 defects again, with three times the random moves, found a state that was over 0.1 eV lower at 5 of their 154 stable charges (3%), all in oxides.", "definitions": "Q is the mass-weighted distance along the straight line from the higher charge's minimum (x = 0) to the lower's (x = 1). A charge's relaxation energy is its energy at the other's structure above its own minimum. Its phonon energy is from the cell's curvature along Q about that minimum, and its Huang–Rhys factor counts the phonons in its relaxation. A barrier on the curves is the least classical energy at which the two states meet, with the carrier at its band's edge. Tunnelling or a crossing off the line can make a real activation energy far lower, and a repulsive centre's field adds to it. Marcus's is (released − λ)²/4λ, for the mean relaxation energy λ, where the two are within twofold. A capture is inverted if it releases more than the final charge's relaxation energy. Light's energies are vertical ones, between the level and that band's edge. They're given where they lie in the gap and both charges keep the carrier on the defect, and don't show that it glows. A width is at half height, for a Gaussian. It takes one vibration along the line for all those in the cell, and so is narrower than they would give wherever soft and stiff ones both take part. A cross-section is for direct capture by many phonons alone, into one final structure, and is the coefficient over √(3kT/m), with the density-of-states mass. It leaves out capture through excited or hydrogen-like states, other vibrations, Auger capture and light, so a real one can be far larger. The carrier is taken to be in its band, though many oxides trap holes by themselves. A host's atom between the sites, with an empty site beside it, has sometimes just swung aside by about 1 Å, with its bonds whole. A small v is a vacancy.", "notes_with_values_in_HSE06_unless_they_name_another_method": ["This host has a very soft polar vibration, so its values depend more than most on the cell and the lattice.", "Some of these results are doubtful; see the notes after them."], "band_gap_eV": {"HSE06": 3.35, "DD-r²SCAN": 3.75, "HISS": 4.06, "r²SCAN": 2.3}, "level_above_valence_band_eV": {"HSE06": 2.79, "DD-r²SCAN": 2.91, "HISS": 3.1, "r²SCAN": 2.11}, "distance_between_the_minima_u½Å": {"HSE06": 1.64, "DD-r²SCAN": 1.84, "HISS": 2.25, "r²SCAN": 1.81}, "longest_move_of_an_atom_Å": {"HSE06": 0.11, "DD-r²SCAN": 0.12, "HISS": 0.14, "r²SCAN": 0.1}, "part_of_each_relaxation_energy_from_ions_beyond_the_cell_eV": 0.31, "states": [{"charge": 1, "net_spin_μB": 1, "structure_in_HSE06": "One Mo lies on a 6-fold site of Ti, with 6 O at 1.86 to 2.02 Å.", "relaxation_energy_eV": {"HSE06": 0.92, "DD-r²SCAN": 0.93, "HISS": 1.09, "r²SCAN": 0.63}, "phonon_energy_meV": {"HSE06": 44, "DD-r²SCAN": 40, "HISS": 36, "r²SCAN": 30}, "Huang_Rhys_factor": {"HSE06": 17.0, "DD-r²SCAN": 19.0, "HISS": 25.0, "r²SCAN": 14.0}}, {"charge": 0, "net_spin_μB": 2, "structure_in_HSE06": "One Mo lies on a 6-fold site of Ti, with 6 O at 1.95 to 2.04 Å.", "relaxation_is_a_rough_one_from_an_extended_curve_in": "r²SCAN", "relaxation_energy_eV": {"HSE06": 0.86, "DD-r²SCAN": 0.87, "HISS": 1.07, "r²SCAN": 0.56}, "phonon_energy_meV": {"HSE06": 44, "DD-r²SCAN": 40, "HISS": 36, "r²SCAN": 26}, "Huang_Rhys_factor": {"HSE06": 16.0, "DD-r²SCAN": 18.0, "HISS": 24.0, "r²SCAN": 13.0}}], "electron_capture": {"reaction": "Mo_Ti(+1) + e⁻ → Mo_Ti(0)", "centre": "attractive", "energy_released_eV": {"HSE06": 0.57, "DD-r²SCAN": 0.84, "HISS": 0.96, "r²SCAN": 0.19}, "barrier_on_the_curves_eV": {"HSE06": 0.03, "DD-r²SCAN": 0.0, "HISS": 0.0, "r²SCAN": 0.07}, "Marcus's_barrier_eV": {"HSE06": 0.03, "DD-r²SCAN": 0.0, "HISS": 0.0, "r²SCAN": 0.07}, "absorbed_light_that_frees_the_carrier_eV": {"HSE06": 1.49, "DD-r²SCAN": 1.77, "HISS": 2.04, "r²SCAN": 0.82}, "doubts_on_the_cross_section": "The coupling was taken at a minimum beyond the stretch over which the curves follow one orbital, so it may be another orbital's. A value over 4.1e-14 cm² passes what s-wave scattering allows at 300 K, so it only shows that the capture is very fast.", "direct_multiphonon_cross_section_at_300_K_cm²": {"HSE06": 1.1e-14, "DD-r²SCAN": 3.6e-14, "HISS": 4.3e-14, "r²SCAN": 4.8e-15}, "its_range_among_the_hybrids_in_decades": 0.6, "in_HSE06": {"coupling_eV_per_u½Å": 0.064, "coupling_taken_at": "Mo_Ti(0)", "Sommerfeld_factor_at_300_K": 1.2, "coefficient_at_300_K_cm³_per_s": 1.3e-07, "cross_section_cm²": {"150 K": 1.7e-14, "450 K": 8.9e-15}, "its_activation_energy_near_300_K_eV": -0.02}}, "hole_capture": {"reaction": "Mo_Ti(0) + h⁺ → Mo_Ti(+1)", "centre": "neutral", "energy_released_eV": {"HSE06": 2.79, "DD-r²SCAN": 2.91, "HISS": 3.1, "r²SCAN": 2.11}, "barrier_rests_on_an_extended_curve_in": "HSE06, DD-r²SCAN, HISS and r²SCAN", "Marcus's_barrier_eV": {"HSE06": 1.01, "DD-r²SCAN": 1.12, "HISS": 0.95, "r²SCAN": 0.97}, "emitted_light_eV": {"HSE06": 1.86, "DD-r²SCAN": 1.98, "HISS": 2.02, "r²SCAN": 1.48}, "its_width_at_0_K_eV": {"HISS": 0.55}, "doubts_on_the_cross_section": "In HSE06 the capture releases over three times its relaxation energy, where one vibration gives far too little, and other routes usually take over.", "direct_multiphonon_cross_section_at_300_K_cm²": {"HSE06": 2.8e-22, "DD-r²SCAN": 4.3e-23, "HISS": 6e-23, "r²SCAN": 6.2e-21}, "its_range_among_the_hybrids_in_decades": 0.8, "in_HSE06": {"coupling_eV_per_u½Å": 0.025, "coupling_taken_at": "Mo_Ti(+1)", "Sommerfeld_factor_at_300_K": 1.0, "coefficient_at_300_K_cm³_per_s": 1.8e-15, "cross_section_cm²": {"150 K": 7.5e-23, "450 K": 1.8e-21}, "its_activation_energy_near_300_K_eV": 0.09}}, "agreement_between_methods": {"the_level_lies": {"in the gap's upper half": "HSE06, DD-r²SCAN, HISS and r²SCAN"}, "the_lower_barrier_on_the_curves_is": {"the electron's": "HSE06, DD-r²SCAN, HISS and r²SCAN"}, "the_electron's_capture_is": {"not inverted": "HSE06, DD-r²SCAN, HISS and r²SCAN"}, "the_hole's_capture_is": {"inverted": "HSE06, DD-r²SCAN, HISS and r²SCAN"}, "range_of_λ_among_the_hybrids_as_percent_of_its_mean": 19}, "atoms_in_HSE06": {"orbital_that_takes_the_carrier": "By Löwdin's projections at x = 0.5 and one k-point, which can make like atoms differ, it has 56% on Mo1 (mostly d), 7% on O1 (mostly p) and 6% on O2 (mostly p), and 2% on the half of the atoms that is furthest from the defect.", "bonds_and_near_distances_that_change_most_Å_from_+1_to_0": ["Ti3–O2 2.098 → 1.935", "Ti4–O1 2.140 → 1.998", "Ti2–O3 2.015 → 1.894", "O2–Mo1 1.887 → 1.987", "Ti3–O7 1.869 → 1.960", "O1–Mo1 1.864 → 1.951"], "columns": "atom | place at x = 0, in Å from the defect's middle | move to x = 1, in Å | moments at x = 0 and 1, in μB | Bader charges likewise", "nearest_atoms": ["Mo1 | 0.00 0.00 0.00 | 0.00 0.00 0.01 | 0.70 1.37 | 2.68 2.39", "O1 | 1.34 1.29 0.12 | 0.09 0.04 -0.03 | -0.01 0.04 | -1.27 -1.33", "O2 | -1.40 -1.26 -0.01 | -0.09 -0.05 -0.04 | -0.01 0.03 | -1.28 -1.33", "O3 | -0.01 0.08 -1.94 | 0.00 0.01 -0.07 | 0.06 0.06 | -1.31 -1.33", "O4 | 1.32 -1.44 -0.03 | -0.03 -0.02 0.00 | 0.05 0.04 | -1.31 -1.33", "O5 | -1.37 1.45 0.07 | 0.02 0.00 0.00 | 0.04 0.04 | -1.32 -1.33", "O6 | -0.03 -0.08 2.02 | 0.01 0.00 0.03 | 0.04 0.05 | -1.32 -1.32", "Sr1 | -2.77 0.02 1.96 | 0.01 0.00 0.00 | 0.00 0.01 | 1.64 1.64", "Sr2 | -2.76 0.02 -2.00 | 0.01 0.00 0.00 | 0.00 0.01 | 1.64 1.64", "Sr3 | 0.03 -2.79 1.96 | 0.00 0.01 0.00 | 0.00 0.01 | 1.64 1.64", "Sr4 | 0.03 -2.78 -1.99 | -0.01 0.01 0.00 | 0.00 0.01 | 1.64 1.64", "Sr5 | 0.00 2.80 1.96 | 0.02 -0.01 0.00 | 0.00 0.01 | 1.64 1.64", "Sr6 | 2.82 -0.01 1.96 | -0.01 0.02 -0.01 | 0.00 0.01 | 1.64 1.64", "Sr7 | 0.02 2.79 -2.00 | 0.01 -0.01 0.01 | 0.00 0.01 | 1.64 1.64", "Ti1 | 0.03 -0.03 3.92 | 0.02 0.03 -0.02 | 0.02 0.05 | 2.42 2.40", "Ti2 | 0.06 0.02 -3.96 | -0.01 0.00 0.05 | 0.01 0.04 | 2.40 2.40", "Ti3 | -2.79 -2.83 -0.03 | 0.05 0.05 -0.01 | 0.00 0.03 | 2.40 2.40", "Ti4 | 2.83 2.82 -0.03 | -0.03 -0.04 -0.01 | 0.00 0.02 | 2.39 2.40", "O7 | -4.11 -4.16 0.09 | 0.00 -0.03 0.01 | 0.00 0.00 | -1.33 -1.35"]}, "curves_in_HSE06": {"columns": "x | Q in u½Å | the cell's energy in eV above its own minimum, of Mo_Ti(+1) | of Mo_Ti(0). Brackets mark a point that the curve leaves out, as one charge's electrons are changing their state there or before it, and a dash one that wasn't obtained.", "points": ["-1.90 | -3.12 | 2.610 | –", "-1.42 | -2.34 | 1.416 | –", "-0.95 | -1.57 | 0.614 | –", "-0.47 | -0.78 | 0.146 | (0.942)", "0.00 | 0.00 | 0.000 | 0.545", "0.25 | 0.41 | 0.039 | 0.321", "0.50 | 0.82 | 0.156 | 0.147", "0.75 | 1.23 | 0.350 | 0.038", "1.00 | 1.64 | (0.610) | 0.000", "1.49 | 2.44 | (1.169) | 0.154", "1.95 | 3.20 | – | 0.624", "2.38 | 3.92 | – | 1.431", "2.81 | 4.62 | – | 2.639"]}, "host_crystal": {"primitive_cell_Å": ["-5.5178 0.0000 0.0000", "0.0000 -5.5178 0.0000", "2.7589 2.7589 3.9129"], "supercell_matrix": [[-2, 1, 0], [-1, -1, 1], [2, 1, 3]], "nearest_image_Å": 12.3, "means_over_directions_in_r²SCAN": {"optical_permittivity": 5.65, "static_permittivity": 335.0, "mean_longitudinal_optical_phonon_meV": 91}, "masses_of_one_band_and_valley_in_HSE06": {"electron": {"density_of_states": 1.0, "harmonic_mean": 0.59}, "hole": {"density_of_states": 3.2, "harmonic_mean": 1.2}}}, "notes_on_the_results": {"notes_with_values_in_HSE06_unless_they_name_another_method": ["In HSE06, DD-r²SCAN and r²SCAN the carrier changes its orbital on the defect between the minima. The curves keep to one orbital, so barriers beyond that change are less sure.", "In the search for starts, HSE06's perfect cell of this host gained energy by distorting, and a defect's two charges may take unequal parts of that gain."]}, "run_times": ["HSE06 relaxation and search for lower electronic states in our DFT code, 3 runs (130 atoms): 36 to 46 s each on one H100.", "HSE06 in our DFT code: both charges' relaxations, the points of both curves, and the searches for lower electronic states (130 atoms): 238 s on one H100.", "HSE06 relaxation of the perfect supercell, and band edges in the primitive cell, in our DFT code (130 atoms): 22 s on one H100.", "HSE06 electron–phonon couplings with the band edges in our DFT code (130 atoms): 157 s on one H100.", "DD-r²SCAN in our DFT code: both charges' relaxations, the points of both curves, and the searches for lower electronic states (130 atoms): 275 s on one H100.", "DD-r²SCAN relaxation of the perfect supercell, and band edges in the primitive cell, in our DFT code (130 atoms): 32 s on one H100.", "HISS in our DFT code: both charges' relaxations, the points of both curves, and the searches for lower electronic states (130 atoms): 390 s on one H100.", "HISS relaxation of the perfect supercell, and band edges in the primitive cell, in our DFT code (130 atoms): 38 s on one H100.", "r²SCAN in our DFT code: both charges' relaxations, the points of both curves, and the searches for lower electronic states (130 atoms): 1,005 s on 32 vCPUs (AMD EPYC 9755).", "r²SCAN relaxation of the perfect supercell, and band edges in the primitive cell, in our DFT code (130 atoms): 18 s on 32 vCPUs (Intel Xeon)."]}